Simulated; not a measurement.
{"formula": "Ba3GeO5", "space_group": "P4/ncc", "property": "refractive index and optical absorption", "method": {"name": "r²SCAN by independent particles, moved to HSE06's gap, without excitons, local fields, phonons or spin–orbit coupling", "program": "dft", "known_error": "In our tests on 54 crystals with direct gaps over 1.2 eV, it missed the refractive index measured below the gap by 3% on average, while Abbe numbers were about a quarter too high, and absorption near the edge was often only half the measured."}, "notes": ["The remaining notes are on the crystal's structure and ground state.", "The gap in r²SCAN is typically 20 to 30% too narrow, by our tests."], "structure": {"origin_choice": 2, "cell": {"a": 7.339, "c": 11.675}, "sites": [["Ba", "4c", 0.25, 0.25, -0.0009], ["Ba", "8f", 0.066, 0.934, 0.25], ["Ge", "4b", 0.75, 0.25, 0], ["O", "4c", 0.25, 0.25, 0.2752], ["O", "16g", 0.0985, 0.6356, 0.4074]], "relaxed_in": "r²SCAN", "starting_structure": "a calculated one from the Materials Project"}, "values": {"refractive_index_at_long_wavelengths": 1.88, "electronic_permittivity": 3.52, "refractive_index_at_589_nm": 1.91, "refractive_index_at_589_nm_by_polarisation": {"across c": 1.9, "along c": 1.91}, "birefringence_at_long_wavelengths": 0.011, "birefringence_at_589_nm": 0.011, "abbe_number": 42, "onset_of_direct_absorption_at_1_per_μm_eV": 5.35, "onset_above_band_gap_eV": 0.68, "onset_of_direct_absorption_at_10_per_μm_eV": 6.35, "direct_absorption_at_589_nm_per_μm": 0, "efficiency_of_an_ideal_solar_cell_0.5_μm_thick_by_direct_absorption_percent": 0.0}, "measured": ["Measured on Ba3GeO5 (tetragonal): refractive index 1.91 (at 589 nm, greatest principal value).", "Measured on Ba3GeO5 (tetragonal): refractive index 1.9 (at 589 nm, least principal value)."], "ground_state": {"method": "r²SCAN", "program": "dft", "energy_above_hull_meV_per_atom": 0, "magnetic_order": "none"}, "notes_on_the_results": {"notes": ["Every transition is moved up by 0.90 eV, which makes the least direct gap 4.68 eV, as in HSE06. That is also its band gap.", "The transition across r²SCAN's least direct gap, at Γ, is weak: its Kane energy 2|p|²/m is 0.23 eV, as a mean over polarisations (0.34 across c and 0.00 along c). That is summed over the 4 transitions within about 0.03 eV of the lowest. The first transition at that point whose mean Kane energy is 1 eV or more lies 1.10 eV higher.", "Direct absorption that is under 1 per μm, but can still matter in a thick piece, begins at the least direct gap of 4.68 eV.", "Some polarisation reaches 1 per μm at 5.28 eV, and at 5.44 eV all of them do, a spread of 0.16 eV. By axis, it is first reached at 5.44 eV across c and 5.28 eV along c. In between, the strongest absorption falls back to 1.2 per μm, at 5.40 eV.", "Up to 12 eV, the mean ε₂, smoothed, has peaks of 6.7 at 8.1 eV and 3.5 at 10.4 eV.", "The onsets share the error of HSE06's gap. In our tests on crystals other than halides to which it gave 4 to 6 eV, HSE06 missed 14 measured band gaps by 0.4 eV on average, nearly always too narrow, and 28 edges of absorption by as much, either way."]}, "run_times": {"this_property": ["HSE06 single point with band energies (36 atoms, 8 k-points, bands at 2 k-points): 34 s on 16 vCPUs (AMD EPYC).", "r²SCAN single point with independent-particle optics (36 atoms, 36 k-points, 185 empty bands): 15 min on 16 vCPUs (AMD EPYC).", "r²SCAN single point with independent-particle optics (36 atoms, 36 k-points, 1 k-point for the optics, 128 empty bands): 52 s on 4 vCPUs (AMD EPYC).", "Together these used 4.2 vCPU-hours."]}}